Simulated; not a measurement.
{"property": "core-level binding energies and their shifts (XPS)", "surface": "bare α-Al₂O₃(1-102)", "species": "HCl (hydrogen chloride), after a reaction on the surface. It is split into Cl (bonded to the surface's Al) and H (bonded to the surface's O). Within the adsorbate 1 Cl–H bond opened.", "structure_from": "r²SCAN+rVV10 in our DFT code relaxed it, after a search with a learned potential. That search was for the whole adsorbate and met this product on the way, so other products may lie lower, and the barrier to it wasn't calculated. In that functional it lies at -2.04 eV from the clean slab and the free adsorbate.", "series": ["Core levels of the products of the adsorption of the hydrides of Si, P, S and Cl on bare α-Al₂O₃(1-102), changing the element", "Core levels of the products of the adsorption of the hydrogen halides on bare α-Al₂O₃(1-102), changing the halogen", "Core levels of the products of the adsorption of HCl on bare Al₂O₃, changing its form and face", "Core levels of the products of the adsorption of HCl on α-Al₂O₃(1-102), changing how the surface is ended"], "slab": "The slab was cut from the bulk crystal, with 3 layers of five planes, of which the lowest is held. Its back is bare and relaxed. Here its cell has 90 O, 60 Al, Cl and H in all, on 1.22 nm², which makes 0.82 of the added species per nm².", "definition": "A binding energy is the energy that takes one electron out of that atom's core shell, with the other electrons relaxed and the nuclei held, as in the main line of an X-ray photoelectron spectrum (XPS). It counts from the clean face's vacuum level, with the substrate's own lines held where they are on the clean face, as spectra are aligned in practice. A measured spectrum counts from the sample's Fermi level, and so lies several eV lower, so it's the distances between the lines here, the substrate's included, that compare with one. A shift is this line less the other, so that a positive one is a higher binding energy. Its initial-state part is the change in the depth of the shell's Kohn–Sham level without a hole, and its final-state part is the rest, which is negative where the hole is better screened. Satellites, multiplets and vibrations are left out.", "method": "Plane-wave PAW DFT in VASP 6.6.1, in r²SCAN, HSE06 and PBEsol, all on that one structure, with a cutoff of 450 eV, real-space projectors, Gaussian smearing of 0.05 eV, the Γ point, and the Coulomb kernel cut off across the vacuum. The PAW files are O, Al_GW, Cl_GW and H. Each energy is the difference of two self-consistent total energies, with and without the hole (ΔSCF). The hole is spherical and has no spin, and the rest of the core is frozen. The runs have no spin. The electron leaves the slab. Our own classical correction turns the thin slab, with a hole in every cell, into a thick solid with one hole. It treats the hole as a charge in a layered dielectric (after Komsa and Pasquarello, Phys. Rev. Lett. 110, 095505, 2013), whose permittivity is the slab's own answer to a field in r²SCAN. With a hole the bands' fillings are held, with few or no empty bands, so VASP's warnings of too few bands and of their order are expected. The energy is minimised until a step gains under 3 meV, or for at most 16 steps (twice, if those still gain over 30), in PBEsol from the ground state's orbitals, and then in each other functional from the last one's. That aims at the state which grows out of the ground state, though where the hole pulls an empty level down, electrons can drift into it. Charges are Bader's, from critic2, and count the hole's own. They're only a rough guide to a shift, since a hole makes its atom's basin swell, and the border between two atoms of one element moves easily. So a species' gain of Bader electrons overstates what the hole draws from the slab, most of all where its atom is bonded to the surface. A bond here is a distance within about 0.4 Å of the sum of two covalent radii.", "scale": "The calculation gives only differences, so each functional is made to match one measured line of each element, which no shift depends on: Cl 2p3/2 at 207.39 eV in HCl gas (as given by Beach, 1985); Al 2p3/2 at 72.7 eV from the Fermi level in aluminium (as given by Preobrajenski et al., 2021), with HSE06 made to match r²SCAN on AlCl3 gas instead; O 1s at 539.9 eV in H2O gas (as given by Ozaki et al., 2016). ", "known_errors": "Our lab check was on OH, water and small molecules on oxides, half of them on TiO₂. r²SCAN missed 14 measured shifts between two lines of one element in one sample by 0.30 eV on average, or 11% of their mean size (HSE06 by 0.31 eV and PBEsol by 0.29 eV), and by 1.1 at most, and had the right sign in 14 of the 14 of 0.2 eV or more. It missed 4 distances between lines of unlike elements by 0.34 eV on average, or 0.16% (HSE06 by 0.26 eV and PBEsol by 0.53 eV), and by 0.5 at most. That met our own marks. It had no case like this one, with such a species on this sort of substrate, so these values' errors may be larger. The scale of Al is set in a metallic crystal, and carries over to other materials less well. On such scales r²SCAN's binding energies of gases were off from measurements by -0.1 to +0.1 eV for Sn, -1.2 to -0.3 eV for Ti, -1.1 to -0.3 eV for Cr, +0.3 to +0.4 eV for Fe and +0.2 to +0.9 eV for Co (at most 0.3%), and no other element was tested. A distance between such a line and another element's has that error too, and shifts between like compounds should be surer. On the molecules by which we chose the PAW files, r²SCAN's shifts differed on average from those of all-electron PySCF, whose whole core relaxes, by 0.09 eV for Cl (3%; 7 molecules; 0.03 eV in the final-state part alone), 0.15 eV for Al (6%; 6 molecules; 0.09 eV in the final-state part alone) and 0.03 eV for O (2%; 8 molecules; 0.05 eV in the final-state part alone). In tests on a few insulators and semiconductors, a line moved by 0.03 eV on average and 0.16 at most with the holes twice as far apart, at the same coverage (21 holes, in PBEsol); by 0.03 eV on average and 0.10 at most with a thicker slab (9 holes, in PBEsol); by 0.01 eV on average and 0.08 at most with a finer k-mesh (15 holes, in PBEsol); by 0.03 eV on average and 0.13 at most with a cutoff of 600 eV and exact projectors (9 holes, in r²SCAN). Between our thin slabs of one compound, the distance of the substrate's own lines from each other varies by up to about 0.4 eV (0.7 in SrTiO₃). No shift of a surface species from a free molecule was checked against measurements, and such a one also has the error of the face's vacuum level. The lines are for this coverage, and include the field of the species in the other cells. In three PBEsol tests outside metals, a quarter of the coverage moved a line by 0.14 to 0.37 eV, or 14 to 27% of the species' change to the vacuum level. A line also depends on its structure: bonds 0.02 Å shorter moved one molecule's Hf 4f by 0.22 eV.", "substrate": {"about": "Its own lines are of a hole on one atom near the clean slab's middle, which is only 4 Å under its outermost atoms, moved by their initial-state shifts to the mean of that element's atoms there.", "binding_energy_eV": {"Al 2p3/2": {"r²SCAN": 79.17, "HSE06": 79.05, "PBEsol": 78.95}, "O 1s": {"r²SCAN": 536.02, "HSE06": 535.91, "PBEsol": 536.13}}, "standard_deviation_of_those_atoms'_levels_in_r²SCAN_eV": {"Al": 0.0, "O": 0.06}, "electronic_permittivity_in_the_slab's_middle_in_r²SCAN": 3.1, "change_of_the_vacuum_level_from_the_clean_face's_in_r²SCAN_eV": 0.49}, "lines": [{"line": "Cl 2p3/2", "atom": "Cl1", "which_is": "Cl, bonded to Al of the surface", "atoms_like_it_with_itself": 1, "bond_lengths_ang": {"surface Al": [2.23]}, "hydrogen_bonds": ["accepted from O, 2.05 Å from the H"], "height_over_the_clean_face's_outermost_heavy_atom_ang": 1.9, "binding_energy_eV": {"r²SCAN": 203.61, "HSE06": 203.56, "PBEsol": 203.68}, "shifts": [{"from": "free HCl's Cl bonded to H", "eV": {"r²SCAN": -3.78, "HSE06": -3.83, "PBEsol": -3.71}, "initial-state_part_in_r²SCAN_eV": -1.73, "final-state_part_in_r²SCAN_eV": -2.05}], "in_r²SCAN": {"bader_charge_without_and_with_the_hole_e": [-0.81, 0.02], "species'_gain_of_bader_electrons_with_the_hole": 0.17, "correction_for_the_hole's_images_already_included_eV": 2.88}}, {"line": "Al 2p3/2", "atom": "Al2", "which_is": "surface Al bonded to 5 O, and to Cl of the species", "atoms_like_it_with_itself": 1, "bond_lengths_ang": {"O": [1.78, 1.83, 2.03, 2.09, 2.19], "species Cl": [2.23]}, "height_over_the_clean_face's_outermost_heavy_atom_ang": -0.1, "binding_energy_eV": {"r²SCAN": 79.25, "HSE06": 79.16, "PBEsol": 79.03}, "shifts": [{"from": "the substrate's own line", "eV": {"r²SCAN": 0.07, "HSE06": 0.11, "PBEsol": 0.08}, "initial-state_part_in_r²SCAN_eV": -0.06, "final-state_part_in_r²SCAN_eV": 0.13}], "in_r²SCAN": {"bader_charge_without_and_with_the_hole_e": [2.5, 2.86], "correction_for_the_hole's_images_already_included_eV": 2.65}}, {"line": "O 1s", "atom": "O3", "which_is": "surface O bonded to H and 3 Al", "atoms_like_it_with_itself": 1, "bond_lengths_ang": {"H": [0.99], "Al": [1.85, 1.97, 2.17]}, "hydrogen_bonds": ["donated to Cl, 2.05 Å from the H"], "height_over_the_clean_face's_outermost_heavy_atom_ang": 0.1, "binding_energy_eV": {"r²SCAN": 537.77, "HSE06": 537.7, "PBEsol": 537.77}, "shifts": [{"from": "the substrate's own line", "eV": {"r²SCAN": 1.75, "HSE06": 1.79, "PBEsol": 1.65}, "initial-state_part_in_r²SCAN_eV": 1.33, "final-state_part_in_r²SCAN_eV": 0.42}], "in_r²SCAN": {"bader_charge_without_and_with_the_hole_e": [-1.56, -0.94], "correction_for_the_hole's_images_already_included_eV": 2.65}}], "agreement_of_the_functionals": {"shifts_whose_sign_they_agree_on": 2, "shifts_whose_sign_they_disagree_on": 0, "other_shifts_within_0.1_eV_of_zero_in_one_or_more": 1, "their_mean_span": "0.10 eV, or 5% of the shifts' mean size"}, "clean_face's_top_atoms'_binding_energies_in_r²SCAN_eV": ["O bonded to 3 Al, 0.0 Å deep: 535.25", "Al bonded to 5 O, 0.4 Å deep: 79.54", "O bonded to 4 Al, 0.9 Å deep: 536.36", "Al bonded to 6 O, 1.7 Å deep: 79.37", "O bonded to 4 Al, 2.1 Å deep: 536.14"], "structure": {"about": "In Å, with z along the outward normal. The atoms with lines are numbered, and the rest of the species and the slab's nearest atoms follow.", "cell_ang": [[10.798, 0.0, 0.0], [0.674, 11.272, 0.0], [0.0, 0.0, 21.0]], "atoms": ["Cl1 0.00 0.00 0.00", "Al2 0.80 -0.65 -1.98", "O3 -1.67 1.70 -1.79", "H -1.37 1.07 -1.10", "O 2.58 -0.59 -1.92", "O 0.62 -2.47 -1.92", "Al -3.42 1.58 -2.37", "Al -0.19 2.88 -2.37", "O 0.57 1.17 -2.84", "O -1.09 -0.86 -2.84", "Al -1.13 0.77 -3.68", "O 1.16 -1.28 -4.04", "O -1.00 2.75 -4.03", "O -1.12 4.31 -1.93", "Al -0.28 -2.48 -3.59", "O -3.57 -0.17 -1.92", "O -2.95 0.97 -4.05", "O -3.56 3.37 -2.84", "Al 2.93 -1.42 -3.59", "Al -2.08 4.23 -3.61", "Al 2.10 1.95 -3.62", "Al 3.91 0.57 -2.33", "Al 1.50 -3.93 -2.33", "O 3.20 0.53 -4.06", "O 3.13 -3.13 -2.84", "O 3.04 2.07 -1.94", "Al -2.69 -1.68 -2.32"]}, "run_times": ["the ground state of a slab in VASP, in PBEsol and then r²SCAN and then HSE06, with its answer to a field (152 atoms): 1,340 s on 16 vCPUs (Intel Xeon).", "a core hole of a slab in VASP, in PBEsol and then r²SCAN and then HSE06, 3 runs (152 atoms): 560 to 737 s each on 16 vCPUs (AMD EPYC, Intel Xeon)."]}